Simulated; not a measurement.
{"formula": "C6H4MoN6O8Zn2", "space_group": "I-42m", "property": "large polarons", "method": {"name": "r²SCAN+rVV10, by Fröhlich's model and Feynman's solution of it, from the band masses, the Born charges and the vibrations at Γ, with the response to a field in r²SCAN", "program": "dft", "known_error": "In our tests on six simple semiconductors and halides, the electrons' coupling lay within 20% of the value that follows from measurements in five (listed by Devreese, arXiv:cond-mat/0004497) and was half of it in CuCl (whose measured phonon we took from memory), and holes, edges of d or f bands and compounds of Pb, Bi or Po weren't tested."}, "notes": ["Masses are in electron masses, at the polar phonons' energy from each band edge, and α is the Fröhlich coupling. The model leaves out short-range forces, which can trap a carrier whatever its α.", "Here k is in the reciprocal vectors of the cell that is given.", "The remaining notes are on the crystal's structure and ground state.", "The gap in r²SCAN+rVV10 is typically 20 to 30% too narrow, by our tests."], "caution": "Some of these results are doubtful; see the notes after them.", "values": {"electron_frohlich_coupling": 10.1, "electron_polaron_binding_meV": null, "electron_polaron_mass_m_e": null, "hole_frohlich_coupling": 13.4, "hole_polaron_binding_meV": null, "hole_polaron_mass_m_e": null, "mean_longitudinal_polar_phonon_meV": 32}, "structure": {"cell": {"a": 13.577, "c": 9.349}, "sites": [["Zn", "8f", 0.3052, 0, 0], ["Mo", "4d", 0, 0.5, 0.25], ["C", "8i", 0.1655, 0.1655, 0.0029], ["C", "16j", 0.1621, 0.2345, 0.7986], ["O", "16j", 0.0424, 0.4017, 0.1433], ["O", "16j", 0.0744, 0.1881, 0.2034], ["N", "8i", 0.141, 0.141, 0.1456], ["N", "16j", 0.1188, 0.2357, 0.9294], ["H", "16j", 0.1392, 0.2842, 0.7149]], "relaxed_in": "r²SCAN+rVV10", "starting_structure": "a measured one from the Crystallography Open Database"}, "ground_state": {"method": "r²SCAN+rVV10", "program": "dft", "energy_above_hull_meV_per_atom": 407, "magnetic_order": "none"}, "notes_on_the_results": {"notes": ["ε∞ is 2.41 and ε₀ is 3.86, and 1/ε∞ − 1/ε₀, as a mean over directions, is 0.156. The longitudinal polar modes that screen most lie between 12 and 117 meV. One mean stands for them only roughly.", "Electrons, at the zone-boundary point k = (1, 0, 0): the conductivity mass is 7.6, and α uses ⟨√m⟩² = 7.7. Summed over the polar modes, α is 10.10, and with a mean phonon of 32 meV the length √(ħ/2mω) is 3.9 Å. The polaron is bound by 435 meV, and its mass is 910. The polaron's binding and mass count as no value, since so strongly coupled a carrier may well trap itself and hop, which a large polaron's model doesn't describe.", "Holes, at the zone-boundary point k = (1, 0, 0): the conductivity mass is 11, and α uses ⟨√m⟩² = 13. Summed over the polar modes, α is 13.42, and with a mean phonon of 31 meV the length √(ħ/2mω) is 3.1 Å. The polaron is bound by 687 meV, and its mass is 5800. The polaron's binding and mass count as no value, since so strongly coupled a carrier may well trap itself and hop, which a large polaron's model doesn't describe.", "The lowest vibration at Γ, at 32 cm⁻¹, is too near zero to tell whether the crystal would distort.", "The remaining notes are on the crystal's structure and ground state.", "The crystal's relaxation moved far from the starting structure.", "Its volume ends 7% smaller and its cell's c ends 7% shorter than in the measured structure from which it began."]}, "run_times": {"this_property": ["r²SCAN+rVV10 finite-difference Γ-point phonons with their ground state (54 atoms, 3×3×3 k-mesh): 22 min on 16 vCPUs (Intel Xeon).", "r²SCAN DFPT permittivity and Born charges with their ground state (54 atoms, 3×3×3 k-mesh, further k-points of its own for the field's response): 48 s on 16 vCPUs (Intel Xeon).", "r²SCAN+rVV10 single point with band energies (54 atoms, 3×3×3 k-mesh, bands at 49 k-points): 95 s on 16 vCPUs (Intel Xeon).", "Together these used 6.4 vCPU-hours."]}}